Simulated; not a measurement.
{"formula": "MgO", "space_group": "P6_3/mmc", "property": "band gap", "method": {"name": "HSE06, without phonons or spin–orbit coupling, but for the values that name the coupling", "program": "dft", "known_error": "In our tests on four oxides of alkali or alkaline-earth metals to which it gave over 4 eV, HSE06 was 1.0 to 1.7 eV narrower than the measured band gap."}, "notes": ["Coordinates of k are in the reciprocal axes of the conventional cell.", "In hindsight, the tests on four oxides probably overstate HSE06's error by about a fifth, since for Li₂O and CaO they set its indirect gap against a measured one that is probably direct. With its direct gaps for those two, HSE06 is about 0.8 to 1.35 eV too narrow."], "structure": {"cell": {"a": 2.965, "c": 29.46}, "sites": [["Mg", "2a", 0, 0, 0], ["Mg", "2b", 0, 0, 0.25], ["Mg", "4f", "1/3", "2/3", 0.0825], ["Mg", "4f", "1/3", "2/3", 0.6649], ["O", "4e", 0, 0, 0.1237], ["O", "4f", "1/3", "2/3", 0.2061], ["O", "4f", "1/3", "2/3", 0.5412]], "relaxed_in": "r²SCAN", "starting_structure": "a calculated one from the Alexandria database"}, "values": {"band_gap_eV": 6.02, "gap_type": "direct", "valence_top_at": "Γ", "conduction_bottom_at": "Γ", "least_direct_gap_eV": 6.02, "band_gap_with_spin_orbit_eV": 6.01}, "measured": ["Measured on MgO (NaCl type, Fm-3m): band gap 8.0 eV.", "Measured on MgO (Fm-3m): band gap 7.8 eV.", "Measured on MgO (rock salt, Fm-3m): band gap 7.7 eV.", "Measured on MgO (rock salt, Fm-3m): band gap 7.83 eV."], "ground_state": {"method": "r²SCAN", "program": "dft", "energy_above_hull_meV_per_atom": 44, "band_gap_eV": 5.17, "magnetic_order": "none"}, "notes_on_the_results": {"notes": ["The valence bands are as high at a point near k = (0.05, 0, 0), to within 0.01 eV.", "The gap with spin–orbit coupling is HSE06's, less the 0.01 eV that the coupling takes from the gap in r²SCAN on this structure.", "The remaining notes are on the crystal's structure and ground state.", "The crystal lies 44 meV per atom above another structure of this formula, a measured one (COD 9006768) in space group Fm-3m."]}, "run_times": {"this_property": ["HSE06 single point with band energies (24 atoms, 49 k-points, bands at 6 k-points): 23 s on 16 vCPUs (AMD EPYC).", "r²SCAN+SOC single point with band energies (24 atoms, 64 k-points, with a search for the band edges over many further k-points): 12 s on 16 vCPUs (AMD EPYC).", "Together these used 9.3 vCPU-minutes.", "Of these, the runs added for a study of the band edges with spin–orbit coupling (methods run: r²SCAN+SOC) used 3.2 vCPU-minutes.", "A calculation may also rest on runs that weren't added for it."]}}